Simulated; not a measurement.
{"formula": "ThRhSi3", "space_group": "I4mm", "property": "Bader charges", "method": {"name": "r²SCAN, with Bader's analysis of the density", "program": "our DFT code", "known_error": "In our tests on over 100 crystals, our DFT code's and VASP's mean charges of an element differed by 0.01 e in the median, and by about 0.3 e at most, in perchlorates, where our DFT code's match a calculation with all the electrons."}, "notes": ["Sites are numbered by element in the order of the structure's list, and are given only where an element's atoms differ by 0.05 e or more.", "A Bader charge is not an oxidation state: in a salt it's usually smaller, and in an alloy it also counts how the atoms share the space.", "Our own script averages the atoms' charges, and gives any maximum of the density on a bond between two like atoms of a non-metal or metalloid to those atoms.", "Electrons between the atoms, as in an electride, count as an atom's unless the density has a maximum there.", "The values leave out spin–orbit coupling."], "structure": {"cell": {"a": 4.262, "c": 9.665}, "sites": [["Th", "2a", 0, 0, 0], ["Rh", "2a", 0, 0, 0.3439], ["Si", "2a", 0, 0, 0.5894], ["Si", "4b", 0, 0.5, 0.2357]], "relaxed_in": "r²SCAN", "starting_structure": "a calculated one from the Materials Project"}, "values": {"mean_charges_e": {"Th": 1.84, "Rh": -1.56, "Si": -0.09}, "charges_of_unlike_sites_e": {"Si1": -0.46, "Si2": 0.09}, "mean_basin_volumes_Å3": {"Th": 21.2, "Rh": 20.3, "Si": 15.4}}, "ground_state": {"method": "r²SCAN", "program": "our DFT code", "energy_above_hull_meV_per_atom": 0, "magnetic_order": "none"}, "run_times": {"this_property": ["Our DFT code, r²SCAN single point with Bader charges (5 atoms, 972 k-points): 12 s on 4 vCPUs (AMD EPYC)."]}}